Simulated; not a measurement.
{"formula": "Hg2BrF3", "space_group": "C2/m", "property": "relaxed structure and formation energy", "method": {"name": "r²SCAN+rVV10", "program": "our DFT code", "known_error": "On layered crystals in our tests, it missed measured formation enthalpies by 0.08 eV per atom and volumes by 1.9% on average; but in 131 F-rich crystals, r²SCAN+rVV10, mostly without a U, made every volume smaller than the measured one, by 6% on average. Its competing phases and elements may have used any of our builds. Put on one zero, their energies agreed within 0.13 meV per atom in nine of ten, but about one magnetic run in fifty ended in another state."}, "notes": ["The values with spin–orbit coupling rest on a further run, with no atom moved. All the others leave it out. In our tests on six compounds, our DFT code and VASP differed by 0.01 eV per atom on average in the coupling's effect on the formation energy.", "The hull is built from a list of measured and predicted phases of these elements, in the same method. Most of those were relaxed by a learned potential and then loosely by DFT, which in a few left the potential's cell as it was.", "A label such as Hg1 counts that element's sites, in the structure's order.", "The formation energy is relative to solid Hg, solid Br₂ and F₂ molecules.", "The gap of a halide in r²SCAN+rVV10 is typically 25 to 35% too narrow, by our tests."], "structure": {"cell": {"a": 12.984, "b": 4.03, "c": 8.659, "beta": 110.03}, "sites": [["Hg", "4i", 0.1135, 0, 0.3925], ["Hg", "4i", 0.3495, 0, 0.2052], ["Br", "4i", 0.145, 0, 0.0817], ["F", "4i", 0.0825, 0, 0.6468], ["F", "4i", 0.309, 0, 0.4649], ["F", "4i", 0.478, 0, 0.7494]], "relaxed_in": "r²SCAN+rVV10", "before_relaxation": {"source": "a calculated one from the Alexandria database", "space_group": "P-1", "cell": {"a": 4.22, "b": 6.933, "c": 8.974, "alpha": 72.53, "beta": 89.2, "gamma": 72.88}, "sites": [["Hg", "2i", 0.1199, 0.2705, 0.3946], ["Hg", "2i", 0.3549, 0.7943, 0.2207], ["Br", "2i", 0.1535, 0.1904, 0.1063], ["F", "2i", 0.0867, 0.3366, 0.6419], ["F", "2i", 0.312, 0.87, 0.4797], ["F", "2i", 0.4877, 0.5349, 0.7564]]}}, "values": {"formation_energy_eV_per_atom": -1.367, "energy_above_hull_meV_per_atom": 15, "cohesive_energy_eV_per_atom": 2.3, "band_gap_eV": 1.54, "gap_is_direct": false, "least_direct_gap_eV": 1.71, "density_g_per_cm3": 8.4, "volume_Å3_per_atom": 17.74, "magnetic_order": "none", "formation_energy_with_spin_orbit_eV_per_atom": -1.349, "band_gap_with_spin_orbit_eV": 1.48, "least_direct_gap_with_spin_orbit_eV": 1.66, "dimensions_of_bonding": 2, "is_polar": false, "nearest_neighbours_Å": {"Hg–F": 2.14, "Hg–Br": 2.5}, "neighbours": {"Hg1": "7 F (1 at 2.37, 3 at 2.40 and 3 at 2.45 Å) and 1 Br at 2.86 Å [HgF₇Br cube]", "Hg2": "4 F (1 at 2.14, 2 at 2.39 and 1 at 2.48 Å) and 3 Br (1 at 2.50 and 2 at 3.22 Å)", "Br": "4 Hg (1 at 2.50, 1 at 2.86 and 2 at 3.22 Å, the nearest two 94° apart)", "F1": "4 Hg (1 at 2.37, 2 at 2.39 and 1 at 2.45 Å)", "F2": "4 Hg (3 at 2.40 and 1 at 2.48 Å)", "F3": "3 Hg (1 at 2.14 and 2 at 2.45 Å)"}, "shortest_distances_of_other_pairs_Å": {"Hg–Hg": 3.82}, "lowest_mixture_of_other_formulas": [{"formula": "HgF2", "space_group": "Pnma", "share_of_atoms": 0.75, "formation_energy_eV_per_atom": -1.662, "structure_is_from": "the Materials Project"}, {"formula": "HgBr2", "space_group": "Cmc2_1", "share_of_atoms": 0.25, "formation_energy_eV_per_atom": -0.542, "structure_is_from": "the Materials Project"}], "energy_above_that_mixture_meV_per_atom": 15}, "notes_on_the_results": {"notes": ["DFT reaches this structure both by itself and after a learned potential has taken the relaxation's first steps. No distortion of lower symmetry was looked for, except any that an order of spins or orbitals brings, so the crystal may be unstable against one.", "The crystal's relaxation began in space group P-1 with 12 atoms in the primitive cell, and ended within 0.03 Å of the higher symmetry of space group C2/m.", "Through its 1 Br and 7 F, Hg1 shares edges with 10 Hg, and corners with 2 Hg. Through its 3 Br and 4 F, Hg2 shares edges with 9 Hg, and corners with 2 Hg.", "The strongest bonds, judged by their lengths, form layers, and the shortest contact between those is Hg–Br at 3.22 Å.", "The HgF₂ in the mixture lies 8 meV per atom below a measured form, which is in space group Fm-3m (COD 1010580).", "No other structure of this formula was found to lie lower.", "No moments survive from a start with parallel spins.", "The band gap is indirect, from a point near k = (1.01, 0.27, −0.46) to Γ. The least direct gap lies at Γ. Here k is in the reciprocal axes of the conventional cell."]}, "run_times": {"relaxation_and_ground_state": ["The learned potential PET-MAD, first guess at the structure, which DFT may not use (12 atoms): 12 s on 4 vCPUs (AMD EPYC).", "Our DFT code, r²SCAN+rVV10 single point, 2 runs (12 atoms, 48 k-points, spin-polarised): 8 to 13 s each on 16 vCPUs (Intel Xeon).", "Our DFT code, r²SCAN+rVV10 single point (12 atoms, 30 k-points): 12 s on 4 vCPUs (Intel Xeon).", "Our DFT code, r²SCAN+rVV10 relaxation, 5 runs (12 atoms): from 7 s (60 k-points, 2 steps) to 21 s (48 k-points, 11 steps) on 16 vCPUs (Intel Xeon), summing to 63 s.", "Our DFT code, r²SCAN+rVV10 single point with band energies, 2 runs (12 atoms, 60 k-points): 4 s (bands at 22 k-points) and 13 s (bands at 153 k-points) on 16 vCPUs.", "Our DFT code, r²SCAN+rVV10 single point with band energies (12 atoms, 60 k-points, bands at 15 k-points): 19 s on 4 vCPUs (Intel Xeon).", "Our DFT code, r²SCAN+rVV10+SOC single point with band energies (12 atoms, 30 k-points, bands at 15 k-points): 14 s on 16 vCPUs (Intel Xeon).", "Together these used 34 vCPU-minutes."]}}